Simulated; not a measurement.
{"material": "amorphous Sb₁₇Ga₇Se₇₆", "nominal_atomic_percent": {"Ga": 7.0, "Sb": 17.0, "Se": 76.0}, "how_its_cells_were_made": "A learned potential (a NEP) cooled 6 melts of about 100 atoms (starting temperature 1200 K) at 0.7 K/ps, under 0.3 GPa, and another, PET-MAD, annealed them. VASP, in r²SCAN+rVV10 without spin, then relaxed each glass's atoms and volume at 0 K. The melts were cooled under a load, which was chosen to bring six trial glasses near their measured densities. So fast a quench leaves more disorder than a real glass has, and the composition may really crystallise or unmix.", "cells": 6, "density": {"method": "The volume that VASP's r²SCAN+rVV10 gave after the learned potential's quench.", "known_error": "It was about 4% under the measured density in 32 chalcogenide glasses and films.", "g_per_cm3": 4.78}, "thermal_conductivity": {"method": "Calculated by the harmonic theory of Allen and Feldman, in r²SCAN+rVV10 without spin, by our plane-wave PAW DFT code. That relaxed each cell's atoms again at its volume, to 0.003 eV/Å, and found its force constants by perturbation theory, at 420 eV and Γ. They were interpolated to 4×4×4 wavevectors. The long-ranged forces of the Born charges are left out in every cell, where the filled and empty levels at that k-point, which may be a defect's, lie within 0.5 eV, and the levels there are smeared by 0.05 eV. A mode's diffusivity sums its couplings to the others by the heat flux, and we gave that sum's delta function a Gaussian's standard deviation of 0.35 to 0.37 meV, which is four spacings of the lower half of the modes. The modes have Bose–Einstein statistics, and the structure is frozen at every temperature. Anharmonicity, the long free paths of sound waves, any electrons' heat and a film's interfaces are left out.", "known_error": "It usually reads low, and it failed its check on changes. For about 35 chalcogenide glasses and films at room temperature, it gave a median of about 0.75 of the measured value, and 0.6 to 1.15 for eight in ten. Most bulk selenides read about 0.7, as did Ge₂Sb₂Te₅, the best-measured film, while one laboratory's films and two Te-rich glasses mostly read high. It followed the changes among bulk Ge–Ga–Se glasses, but among like tellurides it did worse than assuming none. Other temperatures are unchecked, and many such glasses soften or crystallise below 600 K.", "numerical_tests": "In tests on about ten chalcogenide cells, another k-point moved the value at 300 K by up to 4%, and the recommended 500 eV by about 1% at most. Leaving out the Born charges' forces lowered it by 2 to 6%. VASP's force constants, with our own sum, gave 7% more in one cell. Twice the atoms moved GeSe₂'s by −1 ± 3%.", "cautions": ["Some of these results are doubtful; see the notes after them."], "at_300_k_w_per_m_k": 0.147, "its_standard_error_over_the_cells": 0.002, "by_cell_at_300_k_w_per_m_k": {"1": 0.145, "2": 0.145, "3": 0.156, "4": 0.153, "5": 0.142, "6": 0.145}, "thermal_diffusivity_at_300_k_mm2_per_s": 0.11, "by_temperature_w_per_m_k": {"100 K": 0.136, "150 K": 0.143, "200 K": 0.145, "250 K": 0.147, "300 K": 0.147, "400 K": 0.148, "500 K": 0.149, "600 K": 0.149}, "notes_on_the_results": {"cautions": ["In cell 2, some interpolated modes away from Γ are imaginary, and are left out."]}}, "minimum_thermal_conductivity": {"method": "Cahill and Pohl's formula, for comparison, with the speeds of sound from Voigt's averages of VASP's r²SCAN+rVV10 elastic constants. For those a learned potential proposed how the ions follow a strain.", "known_error": "It reads high. For about 35 chalcogenides, the value at 300 K was a median 1.3 times the measured one, and 1.1 to 2.1 for eight in ten. Such cells' Young's moduli average about 14% under the measured ones, so the speeds are probably a little low.", "longitudinal_and_transverse_speeds_km_per_s": [2.21, 1.18], "at_300_k_w_per_m_k": 0.26, "at_high_temperature_w_per_m_k": 0.27}, "thermodynamics": {"method": "Our harmonic sums over the same r²SCAN+rVV10 modes of our DFT code, at constant volume.", "known_error": "They weren't checked against measurements. They leave out anharmonicity, expansion, the glass transition and the configurational entropy.", "heat_capacity_j_per_g_k": {"100 K": 0.215, "150 K": 0.25, "200 K": 0.266, "250 K": 0.275, "300 K": 0.279, "400 K": 0.285, "500 K": 0.287, "600 K": 0.288}, "vibrational_entropy_at_300_k_j_per_k_and_mole_of_atoms": 43.7, "zero_point_energy_mev_per_atom": 23.7}, "vibrations": {"method": "Our sums over the same harmonic r²SCAN+rVV10 modes and Allen–Feldman diffusivities of our DFT code, with the cells pooled. A participation ratio is 1 where all atoms share a mode's energy equally.", "known_error": "They weren't checked against measurements. In four cells of various glasses, VASP's wavenumbers agreed within about 5 cm⁻¹ (root mean square). So small a cell describes the lowest band poorly, and overstates a localised mode's participation ratio.", "columns": ["per cent of the modes", "their mean diffusivity in mm²/s", "per cent of the conductivity at 300 K", "their mean participation ratio at Γ"], "by_wavenumber_per_cm": {"0 to 20": [2.9, 0.459, 12.6, 0.44], "20 to 40": [9.7, 0.274, 25.2, 0.47], "40 to 60": [11.7, 0.192, 21.1, 0.48], "60 to 80": [11.9, 0.142, 15.8, 0.45], "80 to 100": [10.5, 0.105, 10.3, 0.41], "100 to 120": [9.0, 0.072, 6.0, 0.33], "120 to 140": [5.3, 0.045, 2.2, 0.19], "140 to 160": [3.1, 0.024, 0.7, 0.09], "160 to 180": [4.8, 0.026, 1.1, 0.12], "180 to 200": [6.3, 0.03, 1.7, 0.15], "200 to 220": [7.0, 0.024, 1.5, 0.14], "220 to 240": [6.3, 0.018, 1.0, 0.12], "240 to 260": [5.4, 0.012, 0.6, 0.1], "260 to 280": [5.1, 0.007, 0.3, 0.07], "280 to 300": [0.9, 0.002, 0.0, 0.04]}}, "run_times": ["r²SCAN+rVV10 relaxation, perturbation theory and Allen–Feldman sums in our DFT code, 6 runs (100 atoms): 3,648 to 4,221 s each on 16 vCPUs (AMD EPYC)."]}